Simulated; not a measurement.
{"formula": "BiSbTe3", "space_group": "P2/m", "property": "point defect", "of": {"defect": "Sn on Bi's site"}, "method": {"name": "HSE06 supercell at one k-point, with the atoms relaxed from where r²SCAN+rVV10 left them after a search in PBEsol, and corrected for its size, with r²SCAN+rVV10's changes of energy in a larger supercell of 100 atoms", "program": "VASP 6.6.1, with our DFT code for the band gap and the permittivities, and pydefect 0.10.1 for the correction", "known_error": "Twenty donors' levels were 0.13 eV from measured ones on average, but the eight deeper than 0.1 eV were 0.3 off and the worst 1.2; those tests had no larger supercell and no relaxation in the hybrid."}, "notes": ["Only the nearest neighbours are listed, so longer bonds may be left out.", "The remaining notes are on the crystal's structure and ground state.", "The ground state's two gaps alone don't show whether spin–orbit coupling has inverted the bands.", "Without spin–orbit coupling, the gap in r²SCAN+rVV10 of a compound of Pb, Bi or Po can be far wider than the real one, as it is in PbTe and Bi₂Te₃.", "With spin–orbit coupling a gap in r²SCAN+rVV10 is usually too narrow, unless the bands are inverted, so it needn't be nearer the real one than the gap without."], "caution": "Some of these results are doubtful; see the notes after them.", "values": {"host_band_gap_eV": 0.64, "stable_charges": [0, -1], "transition_levels": [{"charges": "0/-1", "above_valence_band_eV": null, "below_conduction_band_eV": null}]}, "structure": {"cell": {"a": 7.521, "b": 4.338, "c": 10.715, "beta": 103.49}, "sites": [["Bi", "2m", 0.3964, 0, 0.1946], ["Sb", "2n", 0.1015, 0.5, 0.8087], ["Te", "1a", 0, 0, 0], ["Te", "1e", 0.5, 0.5, 0], ["Te", "2m", 0.207, 0, 0.6467], ["Te", "2n", 0.2762, 0.5, 0.3593]], "relaxed_in": "r²SCAN+rVV10", "starting_structure": "an ordered model of a disordered alloy, made by putting other elements into a structure from the Materials Project or the Crystallography Open Database and relaxing it with the learned potential PET-OMat"}, "ground_state": {"method": "r²SCAN+rVV10", "program": "our DFT code", "energy_above_hull_meV_per_atom": 0, "magnetic_order": "none"}, "notes_on_the_results": {"notes": ["Charges from +1 to −1 were calculated, in a supercell of 50 atoms whose images lie 11.5 Å apart. There, at one mean-value k-point, away from Γ, VASP relaxed 17 defect structures with PBEsol, and then, with r²SCAN+rVV10, the best at each charge that the defect held. A relaxation stops, often at its first step in the second functional, once it is predicted to gain under 4 meV more in the first or 8 meV in the second, and that gain is counted. One that runs out of steps may have up to 50 meV left. The size correction (after Kumagai and Oba) uses a static permittivity of 23 to 154 by axis, from our DFT code's perturbation theory with r²SCAN. That functional gives this crystal a direct gap of only 0.49 eV, so the permittivity is a rough one, from a coarse k-mesh that avoids the points of high symmetry.", "VASP then relaxed the perfect cell and three of the defect's structures in HSE06, on the same lattice but without dispersion forces. The perfect cell's atoms moved by up to 0.06 Å, which gained 0.09 eV, and the defect's structures were given the same moves beforehand. The valence-band top is the perfect cell's highest level, moved by r²SCAN's step from its k-point to the true top. The gap of 0.64 eV is HSE06's by our DFT code on r²SCAN's structure, plus the 0.01 eV by which relaxing widened it at the cell's k-point. These values leave out spin–orbit coupling, which narrows the ground state's gap by 0.37 eV.", "A carrier is widely spread in the hybrid. In so small a cell its exchange with itself and the size correction then make its level too deep, so that isn't settled. In our tests such acceptors came out 0.15 to 0.35 eV deeper than measured.", "With r²SCAN+rVV10, VASP also relaxed the states that are stable or nearly so in a larger supercell, of 100 atoms whose images lie 15.1 Å apart, and corrected them likewise. That changed their energies by +0.17 eV at +1 and +0.02 eV at −1. HSE06 wasn't run in that cell, and its energies at those charges are given the same changes.", "As the Fermi level rises through the gap, the defect's charge goes from 0 to −1. (0/−1) isn't settled, and came out 0.04 eV above the valence-band top and 0.60 eV below the conduction-band bottom. No positive state was found to be stable in the gap (though the crossing (+1/0) lies only 0.12 eV inside the valence band).", "Counting from the valence-band top, the study from r²SCAN+rVV10's energies, in HSE06's gap of 0.63 eV on r²SCAN's structure, has (0/−1) shallow, under 0.01 eV from the valence-band top by a hydrogen-like model.", "At a charge of −1, it has 6 Te at 3.06 to 3.28 Å, where Bi had 6 Te at 3.05 to 3.21 Å. At a charge of 0, with one unpaired electron and 41% of the atoms' spin on one Sn and three Te, it has 6 Te at 2.99 to 3.25 Å, where Bi had 6 Te at 3.05 to 3.21 Å.", "The defect's own relaxation in HSE06 gained 0.03 eV at +1, 0.00 eV at 0 and 0.01 eV at −1. At a charge of 0 a carrier has a wide orbital, which in so small a cell gains up to 0.08 eV too much by exchange with itself, so it may be bound that much less."]}, "run_times": {"this_property": ["Our DFT code, r²SCAN single point, 2 runs (10 atoms): 9 s (30 k-points) and 19 s (120 k-points) on 4 vCPUs (AMD EPYC).", "Our DFT code, r²SCAN single point with band energies (10 atoms, 72 k-points, bands at 124 k-points): 15 s on 16 vCPUs (AMD EPYC).", "Our DFT code, r²SCAN single point with band energies, 3 runs (10 atoms): from 14 s (70 k-points, bands at 4 k-points) to 20 s (72 k-points, bands at 33 k-points) on 4 vCPUs (AMD EPYC), summing to 49 s.", "Our DFT code, HSE06 single point with band energies (10 atoms, 50 k-points, bands at 7 k-points): 4.8 min on 16 vCPUs (AMD EPYC).", "Our DFT code, r²SCAN DFPT permittivity and Born charges with their ground state (10 atoms, 30 k-points): 2.0 min on 16 vCPUs (AMD EPYC).", "Our DFT code, r²SCAN DFPT Γ-point phonons with their ground state (10 atoms, 30 k-points): 6.3 min on 16 vCPUs (AMD EPYC).", "pydefect, finite-size charge corrections, 21 runs: 2 to 4 s each on 4 vCPUs, summing to 67 s.", "Its runs, timed or not, include those on the perfect crystal, and the semilocal search for the defect's structures."]}}